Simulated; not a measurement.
{"formula": "Ba2MgCuZn2", "space_group": "Ibam", "property": "relaxed structure and formation energy", "method": {"name": "r²SCAN", "program": "dft", "known_error": "On alloys and other crystals with few anions or none in our tests, it missed measured formation enthalpies by 0.05 eV per atom and volumes by 1.5% on average. Its competing phases and elements may have used any of our builds. Put on one zero, their energies agreed within 0.13 meV per atom in nine of ten, but about one magnetic run in fifty ended in another state."}, "notes": ["A learned potential took the relaxation's first steps, and DFT finished it. No distortion of lower symmetry was looked for, except any that an order of spins or orbitals brings, so the crystal may be unstable against one.", "The hull is built from a list of measured and predicted phases of these elements, in the same method. Most of those were relaxed by a learned potential and then loosely by DFT, which in a few left the potential's cell as it was.", "In our tests the cohesive energies of 22 transition metals missed by 0.4 eV per atom on average, and a compound carries its elements' errors in proportion.", "The states at the Fermi level are averaged over about 0.1 eV.", "The formation energy is relative to bcc Ba, hcp Mg, fcc Cu and hcp Zn.", "Our list of phases has no other structure of this formula, so none was compared."], "caution": "Some of these results are doubtful; see the notes after them.", "values": {"formation_energy_eV_per_atom": -0.094, "energy_above_hull_meV_per_atom": 85, "cohesive_energy_eV_per_atom": 2.2, "band_gap_eV": 0.0, "states_at_fermi_level_per_eV_per_atom": 0.69, "unenhanced_sommerfeld_coefficient_mJ_per_K2_per_mol_of_atoms": 1.62, "density_g_per_cm3": 4.74, "volume_Å3_per_atom": 28.81, "magnetic_order": "ferromagnetic", "kind_of_order_is_decided_in_this_method": true, "net_moment_μB_per_formula_unit": 0.53, "dimensions_of_bonding": 3, "is_polar": false, "nearest_neighbours_Å": {"Cu–Zn": 2.55, "Mg–Zn": 2.81, "Ba–Cu": 3.32}, "neighbours": {"Ba": "2 Cu at 3.32 Å, 6 Zn at 3.45 to 4.19 Å, 2 Mg at 3.53 Å and 2 Ba at 4.16 Å", "Mg": "4 Zn at 2.81 Å, 2 Mg at 3.25 Å and 4 Ba at 3.53 Å", "Cu": "4 Zn at 2.55 Å, 2 Cu at 3.25 Å and 4 Ba at 3.32 Å", "Zn": "2 Cu at 2.55 Å (79° apart), 2 Mg at 2.81 Å, 6 Ba at 3.45 to 4.19 Å and 3 Zn (1 at 3.93 and 2 at 3.96 Å)"}, "shortest_distances_of_other_pairs_Å": {"Mg–Cu": 3.6}, "lowest_mixture_of_other_formulas": [{"formula": "Ba2Zn", "space_group": "I4/mmm", "share_of_atoms": 0.5, "formation_energy_eV_per_atom": -0.149, "structure_is_from": "the Materials Project"}, {"formula": "MgCuZn", "space_group": "Imma", "share_of_atoms": 0.5, "formation_energy_eV_per_atom": -0.208, "structure_is_from": "the Materials Project"}], "energy_above_that_mixture_meV_per_atom": 85}, "structure": {"cell": {"a": 7.205, "b": 14.749, "c": 6.507}, "sites": [["Ba", "8j", 0.2226, 0.3369, 0], ["Mg", "4a", 0, 0, 0.25], ["Cu", "4b", 0.5, 0, 0.25], ["Zn", "8j", 0.2229, 0.5768, 0]], "relaxed_in": "r²SCAN", "before_relaxation": {"source": "a calculated one from the Alexandria database", "space_group": "Ibam", "cell": {"a": 6.932, "b": 15.039, "c": 6.755}, "sites": [["Ba", "8j", 0.2312, 0.3368, 0], ["Mg", "4a", 0, 0, 0.25], ["Cu", "4b", 0.5, 0, 0.25], ["Zn", "8j", 0.2261, 0.5813, 0]]}}, "notes_on_the_results": {"notes": ["DFT often gives a metal weak moments that the real one lacks, so this one's may not be real."]}, "run_times": {"relaxation_and_ground_state": ["The learned potential PET-MAD, first guess at the structure, which DFT may not use (12 atoms): 11 s on 4 vCPUs (AMD EPYC).", "r²SCAN single point, 7 runs (12 atoms): from 10 s (96 k-points, light settings) to 83 s (96 k-points, spin-polarised, light settings) on 4 vCPUs (AMD EPYC), summing to 3.9 min.", "r²SCAN single point, 6 runs: from 9 s (12 atoms, 256 k-points) to 47 s (24 atoms, 48 k-points, spin-polarised, light settings) on 16 vCPUs (AMD EPYC), summing to 2.7 min.", "r²SCAN relaxation, 3 runs (12 atoms, 120 k-points): from 9 s (2 steps) to 21 s (spin-polarised, 5 steps) on 16 vCPUs (AMD EPYC), summing to 46 s.", "r²SCAN single point with band energies (12 atoms, 256 k-points, bands at 115 k-points, spin-polarised): 41 s on 16 vCPUs (AMD EPYC).", "Together these used 83 vCPU-minutes."]}}